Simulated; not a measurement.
{"formula": "SrAu4Ge2", "space_group": "C2/m", "property": "orbital make-up of the electronic states", "method": {"name": "r²SCAN, with Löwdin's projections of the states", "program": "our DFT code", "known_error": "In our tests on 61 crystals, our DFT code and VASP agreed within 0.05 eV on a centre and 1 point on a share nine times in ten, but another choice of orbitals often changes a share by 10 to 60% of itself, and typically moves a centre by 0.1 eV, or by 0.3 for an early metal's d and 0.7 for a metal's p."}, "notes": ["Our DFT code projects the states on free atoms' orbitals, made orthogonal by Löwdin's method, and our own script averages over energy, so counts and shares are approximate.", "A shell's centre is the mean energy of the middle 80% of its filled states, over all its element's atoms, and its marks are the means around their 10% and 90% points. Its count includes its share of the bonds, so a formally empty shell has one too.", "Energies are from the Fermi level, and states are counted down to −12 eV, or −17 for Ge 4s and Ge 4p. A shell may have gaps between its marks, so its centre is a mean and needn't be a level. Weight in a distant band can pull a mark far out, and the centre too.", "Densities of states are of both spins, and are converged to about 5%, except beside narrow peaks and in dips. Those at the Fermi level are averaged over about 0.1 eV, so beside a steep edge they take in its tail.", "The rest of the states lies in shells that aren't named, such as most elements' outer s, or in no orbital, as between the atoms. Most metals' empty p shells aren't projected on, so their neighbours' counts and shares take in part of that weight.", "The empty d shell of Sr is projected on for the shares, and not for the counts.", "The d shell of Sr is wide enough to take in part of the neighbours' states, so its weight at the Fermi level can be too high.", "These states are calculated without spin–orbit coupling, which would split Au 5d."], "structure": {"cell": {"a": 7.334, "b": 6.252, "c": 6.827, "beta": 105.66}, "sites": [["Sr", "2a", 0, 0, 0], ["Au", "8j", 0.1657, 0.2377, 0.6659], ["Ge", "4i", 0.4599, 0, 0.7999]], "relaxed_in": "r²SCAN", "starting_structure": "a calculated one from the Alexandria database"}, "values": {"filled_shells": {"Au 5d": {"electrons_per_atom": 9.7, "centre_eV": -4.58, "lower_mark_eV": -5.9, "upper_mark_eV": -3.1}, "Ge 4s": {"electrons_per_atom": 1.6, "centre_eV": -8.98, "lower_mark_eV": -10.9, "upper_mark_eV": -2.7}, "Ge 4p": {"electrons_per_atom": 3.2, "centre_eV": -3.53, "lower_mark_eV": -6.7, "upper_mark_eV": -0.7}}, "states_at_the_fermi_level_per_eV_per_atom": 0.2, "mean_states_per_eV_per_atom_in_ranges_from_the_fermi_level": {"−1.5 to 0 eV": 0.32, "−0.3 to 0 eV": 0.2, "0 to 0.3 eV": 0.23, "0 to 1.5 eV": 0.29}, "shares_at_the_fermi_level_percent": {"Ge 4p": 36, "Sr 4d": 15, "Au 5d": 14, "Ge 4s": 6, "the rest": 28}, "states_at_the_fermi_level_per_eV_per_atom_of_its_element": {"Sr 4d": 0.21, "Au 5d": 0.05, "Ge 4s": 0.043, "Ge 4p": 0.26}}, "ground_state": {"method": "r²SCAN", "program": "our DFT code", "energy_above_hull_meV_per_atom": 36, "magnetic_order": "none"}, "notes_on_the_results": {"notes": ["Within 1.5 eV of the Fermi level the density of states, per eV and atom and averaged over about 0.1 eV, is highest (0.48) at the lower end of that range. Within 1.5 eV of the Fermi level it is lowest (0.20) at −0.15 eV."]}, "run_times": {"this_property": ["Our DFT code, r²SCAN single point with density of states, 2 runs (7 atoms, 384 k-points, 1,960-point k-mesh for the density of states): 27 to 28 s each on 16 vCPUs (AMD EPYC).", "Of these, the runs added for the analysis of the shells (methods run: r²SCAN) used 7.2 vCPU-minutes.", "Of these, the runs added for the analysis of the Fermi level (methods run: r²SCAN) used 7.5 vCPU-minutes.", "A calculation may also rest on runs that weren't added for it."]}}